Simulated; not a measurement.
{"title": "H₂O breaking the Si–Si dimer bond of (*Si)₂(*SiH)Si(OH), on Si(100)-(2×1), with one OH and one H on each dimer, and every OH on the same side of the row", "sort": "cleavage of a dimer bond", "process": "chemical etching, by neutral molecules or atoms in a vacuum, with no ions, light or solvent", "equation": "(*Si)₂(*SiH)Si(OH) + H₂O(g) → (*Si)₂Si(OH)₂ + *SiH₂", "notation": "A star marks an atom that is bound to the rest of the solid, a dot a dangling bond, and (g) one molecule or atom in the gas.", "surface": "Si(100)-(2×1), with one OH and one H on each dimer, and every OH on the same side of the row.", "molecules": ["H₂O, water"], "series": [{"series": "A molecule breaks one of a surface atom's bonds (the proton's relay: none; the surface: Si(100)-(2×1), with one OH and one H on each dimer, and every OH on the same side of the row; the site: 1; the bond: to *SiH (a dimer bond); the atom's end groups: (OH); the atom's bonds to the solid: 3)", "what_changes": "the etchant", "here": "H₂O"}, {"series": "A molecule breaks one of a surface atom's bonds (the etchant: H₂O; the surface: Si(100)-(2×1), with one OH and one H on each dimer, and every OH on the same side of the row; the site: 1; the bond: to *SiH (a dimer bond); the atom's end groups: (OH); the atom's bonds to the solid: 3)", "what_changes": "the proton's relay", "here": "none"}, {"series": "A molecule breaks one of a surface atom's bonds (the etchant: H₂O; the proton's relay: none; the surface: Si(100)-(2×1), with one OH and one H on each dimer, and every OH on the same side of the row; the site: 1; the atom's end groups: (OH); the atom's bonds to the solid: 3; the kind of bond: one to the solid)", "what_changes": "the bond", "here": "to *SiH (a dimer bond)"}, {"series": "A molecule breaks one of a surface atom's bonds (the etchant: H₂O; the proton's relay: none; the atom's end groups: (OH); the atom's bonds to the solid: 3; the kind of bond: one to the solid)", "what_changes": "the surface and its site, and where an atom has unlike bonds the one that breaks", "here": "Si(100)-(2×1), with one OH and one H on each dimer, and every OH on the same side of the row; site 1; (*Si)₂(*SiH)Si(OH); bond to *SiH (a dimer bond)"}], "method": {"slab": "The slab was cut from the bulk crystal, with 7 atomic layers and an H-capped back. The lowest 2 layers and their H are held. The best arrangements from annealing with the learned potential PET-MAD-S were at most 0.01 eV lower in DFT. For this record DFT relaxed all but the 32 held atoms of the slab's 84 (Si₅₆H₂₄O₄), in a periodic cell of 10.87 by 10.87 Å at 90° (1.18 nm²) that is 25 Å high.", "dft": "Plane-wave PAW DFT, with a cutoff of 540 eV (around which the plane waves fade out), a 2×2 mesh of k-points shifted from Γ by 0.5 and 0.5 of a step, Gaussian smearing of 0.01 eV and a dipole correction. Each gas is one molecule in a box, at the same cutoff. Structures were converged on r²SCAN+rVV10's own forces, to 0.03 eV/Å unless a doubt says otherwise, by our optimiser, in which a learned potential only chooses the next point. Each energy is then a single point with a search for lower electronic states, magnetic ones included. The values in HSE06-D3(BJ), rev-vdW-DF2, RPBE and ωB97M-V are such single points on r²SCAN+rVV10's structures, and not those methods' own minima or saddles. RPBE has no dispersion term, so can put a state that dispersion binds, as it does a large adsorbed molecule, far too high.", "search": "Paths were searched with the potential PET-MAD (PET-MAD-S 1.6, learned from r²SCAN without spin), with D3(BJ) added. From 1 choice of reacting atoms it relaxed 179 poses with the bonds half made, tried to climb from 26 of them to saddles, and drove the bonds from 16 other starts, and found 38 paths, repeats included. 3 of the lowest paths were then tried in DFT. The record gives one that runs downhill from the gas if there is one, and otherwise the lowest, preferring those without side reactions. Each saddle has a negative curvature in DFT, and was followed down on both sides. A lower path, or another reaction altogether, may exist. Any barrier between the gas and the path's start wasn't searched for in DFT. Beside those counts, a second search from 34 new starts, with another learned potential, offered DFT one further path. The lowest product was also sought by a second search, from new starts.", "clusters": "A value “on a cluster” is the slab's in ωB97M-V, plus the named method's less ωB97M-V's on H16O2Si9, which is cut from each structure around the reacting atoms, with H on its 12 cut bonds. A gas is its own cluster. Those runs are the DFT code's, all-electron and scalar-relativistic, with the functionals in x2c-TZVPPall with added diffuse functions, and with no counterpoise correction. CCSD(T) is on restricted Hartree–Fock orbitals, with a frozen core and frozen natural orbitals, in x2c-TZVPPall, and MP2 adds the step to x2c-QZVPPall with diffuse functions, without extrapolating. Whatever the cluster leaves out, such as most of a molecule's binding by dispersion, stays the hybrid's. As a test of the cut, the change from r²SCAN+rVV10 to ωB97M-V in the barrier differs by 0.02 eV between cluster and slab, or 1% of that value.", "zero_point_terms": "They are harmonic, from the vibrations of 12 atoms at and around the reacting bonds, with all the others held.", "warnings": "The optimiser's points go through the program's interface for dynamics, which can warn of a trajectory's energy whenever the search jumps to an unrelated structure. A real change of electronic state at a given structure shows against its single point, and is then listed as a doubt."}, "known_errors": ["Where 17 saddles from the same search were set against experiments, mostly for small molecules on silicon and metals, r²SCAN+rVV10's energy from the gas was off by 0.38 eV on average (70% of their mean size), and too low in 16. Against seven measured activation energies of eliminations from silanes, halodisilanes and germanes in the gas, r²SCAN+rVV10 with zero-point terms was off by 0.18 eV on average (8%), and missed our mark on the changes between like reactions (0.28 eV off, or about 100% of their mean size). On those molecules ωB97M-V (7%) and CCSD(T) (5%) met our marks. The highest step of one atom's removal didn't predict the measured activation energies of eight whole etches of Si and SiO₂, and missed our mark. Three of those, all by halogens or their atoms, had a stage for which no path to a stable product was found, and the other five were off by 0.8 eV on average (about 80%).", "In a random 44 steps with a whole barrier, a harder search from another seed moved that by a mean 0.04 eV (3%), and lowered no highest saddle by over 0.05 eV, but in two it found only a barrier 0.3 or 0.5 eV (5 or 48%) higher. Of eight with a partial or stray path, it lowered one by 1.05 eV (75% of those barriers' mean). Of 11 with no barrier, it gave a saddle in one. ", "Energies are electronic ones, extrapolated to no smearing, with no zero-point, thermal or entropy terms and no spin–orbit coupling. They hold for this slab and coverage, and the slab's size wasn't varied for this case."], "reacting_bonds": {"mechanism_searched": "The reacting Si atom gains OH, and the Si atom from which it parts gains H.", "site_and_mechanism": "directly", "bonds_to_form": ["Si49–O85", "Si52–H86"], "bonds_to_break": ["O85–H86", "Si49–Si52"]}, "outcome": "One saddle was found on the path.", "values": [{"quantity": "barrier", "definition": "The energy of the saddle less that of the path's start.", "eV": {"r²SCAN+rVV10": 1.45, "CCSD(T) on a cluster": 1.62, "HSE06-D3(BJ)": 1.48, "rev-vdW-DF2": 1.42, "RPBE": 1.72, "ωB97M-V": 1.52}, "agreement": "The slab's 4 methods with dispersion span 0.10 eV, or 7% of r²SCAN+rVV10's value.", "zero_point_term_to_add_eV": {"r²SCAN+rVV10": -0.05}}, {"quantity": "saddle's energy from the gas", "definition": "The energy of the saddle less that of the reactants apart. It's negative where the saddle lies below the gas's level.", "eV": {"r²SCAN+rVV10": 0.79, "CCSD(T) on a cluster": 1.02, "HSE06-D3(BJ)": 0.85, "rev-vdW-DF2": 0.8, "RPBE": 1.41, "ωB97M-V": 0.91}, "agreement": "The slab's 4 methods with dispersion agree on the sign, and span 0.12 eV, or 15% of r²SCAN+rVV10's value. RPBE, without dispersion, has the same sign as r²SCAN+rVV10.", "zero_point_term_to_add_eV": {"r²SCAN+rVV10": 0.06}}, {"quantity": "reverse barrier", "definition": "The energy of the saddle less that of the path's end.", "eV": {"r²SCAN+rVV10": 1.83, "CCSD(T) on a cluster": 2.04, "HSE06-D3(BJ)": 1.73, "rev-vdW-DF2": 1.69, "RPBE": 1.7, "ωB97M-V": 2.01}, "agreement": "The slab's 4 methods with dispersion span 0.32 eV, or 17% of r²SCAN+rVV10's value.", "zero_point_term_to_add_eV": {"r²SCAN+rVV10": 0.05}}, {"quantity": "adsorption energy", "definition": "The energy of the path's start less that of the reactants apart. It's negative where the gas binds, before it reacts. Only places near the reacting sites were searched.", "eV": {"r²SCAN+rVV10": -0.66, "CCSD(T) on a cluster": -0.6, "HSE06-D3(BJ)": -0.63, "rev-vdW-DF2": -0.62, "RPBE": -0.31, "ωB97M-V": -0.61}, "agreement": "The slab's 4 methods with dispersion agree on the sign, and span 0.05 eV, or 8% of r²SCAN+rVV10's value. RPBE, without dispersion, has the same sign as r²SCAN+rVV10.", "zero_point_term_to_add_eV": {"r²SCAN+rVV10": 0.11}}, {"quantity": "reaction energy", "definition": "The energy of the path's end less that of the reactants apart. It's negative where the step releases energy. The product is the minimum in which this path ends, and may not be the lowest.", "eV": {"r²SCAN+rVV10": -1.04, "CCSD(T) on a cluster": -1.03, "HSE06-D3(BJ)": -0.88, "rev-vdW-DF2": -0.89, "RPBE": -0.29, "ωB97M-V": -1.09}, "agreement": "The slab's 4 methods with dispersion agree on the sign, and span 0.21 eV, or 20% of r²SCAN+rVV10's value. RPBE, without dispersion, has the same sign as r²SCAN+rVV10.", "zero_point_term_to_add_eV": {"r²SCAN+rVV10": 0.01}}], "rate_constants": {"about": "log₁₀ of rates in s⁻¹ over one saddle at one site, by harmonic transition-state theory. Each takes its method's energies, and r²SCAN+rVV10's quantum vibrations of the atoms that the zero-point terms cover, with those under 50 cm⁻¹ raised to that. The spread is that of the methods with dispersion. It isn't the whole error, since tunnelling, other paths, anharmonic motion and the other atoms' entropy are left out. None is given where a barrier is too low for the theory, or from a molecule that the method binds by under 3kT. They haven't been checked against measurements, and aren't rates of growth or etching.", "tables": [{"of": "From the gas over the saddle. It's for a free site and an ideal gas at 1 Torr, and holds while adsorbed molecules mostly desorb again. None is given where they would mostly fill the site.", "rates": [{"celsius": 25, "log10_per_second": {"r²SCAN+rVV10": -12.3, "CCSD(T) on a cluster": -16.1, "HSE06-D3(BJ)": -13.2, "rev-vdW-DF2": -12.3, "RPBE": -22.7, "ωB97M-V": -14.3}, "spread_in_decades": 3.8}, {"celsius": 250, "log10_per_second": {"r²SCAN+rVV10": -6.4, "CCSD(T) on a cluster": -8.5, "HSE06-D3(BJ)": -6.9, "rev-vdW-DF2": -6.4, "RPBE": -12.3, "ωB97M-V": -7.5}, "spread_in_decades": 2.1}, {"celsius": 600, "log10_per_second": {"r²SCAN+rVV10": -3.1, "CCSD(T) on a cluster": -4.4, "HSE06-D3(BJ)": -3.4, "rev-vdW-DF2": -3.1, "RPBE": -6.7, "ωB97M-V": -3.8}, "spread_in_decades": 1.3}]}, {"of": "From the path's start over the saddle. The molecule can desorb instead, so this doesn't rank gases by how readily they react.", "rates": [{"celsius": 25, "log10_per_second": {"r²SCAN+rVV10": -11.7, "CCSD(T) on a cluster": -14.5, "HSE06-D3(BJ)": -12.1, "rev-vdW-DF2": -11.1, "RPBE": -16.3, "ωB97M-V": -12.8}, "spread_in_decades": 3.4}, {"celsius": 250, "log10_per_second": {"r²SCAN+rVV10": -1.6, "CCSD(T) on a cluster": -3.2, "HSE06-D3(BJ)": -1.8, "rev-vdW-DF2": -1.3, "RPBE": -4.2, "ωB97M-V": -2.2}, "spread_in_decades": 1.9}, {"celsius": 600, "log10_per_second": {"r²SCAN+rVV10": 3.8, "CCSD(T) on a cluster": 2.8, "HSE06-D3(BJ)": 3.7, "rev-vdW-DF2": 4.0, "RPBE": null, "ωB97M-V": 3.4}, "spread_in_decades": 1.2}]}, {"of": "Backwards from the path's end over the saddle.", "rates": [{"celsius": 25, "log10_per_second": {"r²SCAN+rVV10": -19.8, "CCSD(T) on a cluster": -23.3, "HSE06-D3(BJ)": -18.0, "rev-vdW-DF2": -17.4, "RPBE": -17.5, "ωB97M-V": -22.7}, "spread_in_decades": 5.9}, {"celsius": 250, "log10_per_second": {"r²SCAN+rVV10": -6.2, "CCSD(T) on a cluster": -8.2, "HSE06-D3(BJ)": -5.2, "rev-vdW-DF2": -4.8, "RPBE": -4.9, "ωB97M-V": -7.8}, "spread_in_decades": 3.4}, {"celsius": 600, "log10_per_second": {"r²SCAN+rVV10": 1.0, "CCSD(T) on a cluster": -0.2, "HSE06-D3(BJ)": 1.6, "rev-vdW-DF2": 1.8, "RPBE": 1.8, "ωB97M-V": 0.0}, "spread_in_decades": 2.0}]}]}, "notes": ["A separate search over sites and conformers found no product of this equation alone that lies more than 0.05 eV below this path's."], "states": {"about": "All of these are r²SCAN+rVV10's, unless a key names another method. An atom's number is its place in the cell, and a bonded neighbour is any atom within about 1.3 times the sum of the covalent radii, which at a saddle can be a mere contact. Energies count from the surface before the step, with any arriving gas far away. An imaginary wavenumber is from DFT's curvature along a direction that the optimiser's model gave, so its size is a lower limit. Stiff vibrations are the harmonic ones above 1300 cm⁻¹, of the atoms around the reacting bonds alone. Bader's charges are left out where their basins were doubtful, and on a slab with covalent bonds between like atoms, where their signs can mislead. Löwdin's are on another scale, and are too positive by the electrons that their orbitals miss, as their mean shows. A slab's gap and edges are those of the whole thin slab at its k-points, surface states and underside included, so they aren't the material's own. Those points omit Γ, so they can overstate even the slab's gap, and serve only to compare states. Where a molecule has no bound empty level, its LUMO is a state of its box. The dipole is the whole cell's, and is positive where its positive end is on top.", "in_order": [{"state": "the surface before the step", "is": "a minimum", "lengths_Å": {"Si49–Si52": 2.42}, "stiff_vibrations_per_cm": [2147, 3814], "bonded_neighbours_Å": {"Si49": "O73 1.67, Si48 2.35, Si41 2.36, Si52 2.42", "Si52": "H78 1.49, Si44 2.35, Si43 2.35, Si49 2.42"}, "loewdin_charges_e": {"Si49": 0.62, "Si52": 0.11, "mean of all atoms": 0.04}, "gap_eV": {"r²SCAN+rVV10": 1.54, "HSE06-D3(BJ)": 1.99}, "band_edges_from_the_vacuum_eV": {"r²SCAN+rVV10": {"highest_filled": -4.92, "lowest_empty": -3.38}, "HSE06-D3(BJ)": {"highest_filled": -5.22, "lowest_empty": -3.23}}, "dipole_e_Å": 0.22}, {"state": "the arriving gas", "is": "a molecule of H₂O", "lengths_Å": {"O85–H86": 0.96}, "stiff_vibrations_per_cm": [1642, 3811, 3913], "bonded_neighbours_Å": {"O85": "H86 0.96, H87 0.96", "H86": "O85 0.96"}, "loewdin_charges_e": {"O85": -0.73, "H86": 0.43, "mean of all atoms": 0.04}, "homo_lumo_gap_eV": {"r²SCAN+rVV10": 7.22, "HSE06-D3(BJ)": 7.97}}, {"state": "the path's start", "is": "a minimum", "energy_eV": -0.66, "lengths_Å": {"Si49–O85": 3.54, "Si52–H86": 3.87, "O85–H86": 0.96, "Si49–Si52": 2.42}, "stiff_vibrations_per_cm": [1649, 2134, 3326, 3516, 3853], "bonded_neighbours_Å": {"Si49": "O73 1.65, Si48 2.35, Si41 2.38, Si52 2.42", "Si52": "H78 1.50, Si44 2.35, Si43 2.35, Si49 2.42", "O85": "H86 0.96, H87 0.98", "H86": "O85 0.96"}, "loewdin_charges_e": {"Si49": 0.64, "Si52": 0.1, "O85": -0.7, "H86": 0.43, "mean of all atoms": 0.04}, "gap_eV": {"r²SCAN+rVV10": 1.55, "HSE06-D3(BJ)": 1.99}, "dipole_e_Å": 0.14}, {"state": "the saddle", "is": "a saddle", "energy_eV": 0.79, "lengths_Å": {"Si49–O85": 1.87, "Si52–H86": 2.24, "O85–H86": 1.0, "Si49–Si52": 3.22}, "angles_deg": {"H86–O85–Si49": 99, "Si52–Si49–O85": 70, "O85–H86–Si52": 146, "Si49–Si52–H86": 45}, "imaginary_wavenumber_per_cm": 175, "stiff_vibrations_per_cm": [1512, 2066, 2946, 3104, 3761], "bonded_neighbours_Å": {"Si49": "O73 1.66, O85 1.87, Si41 2.34, Si48 2.38", "Si52": "H78 1.51, Si43 2.34, Si44 2.34", "O85": "H87 1.00, H86 1.00, Si49 1.87", "H86": "O85 1.00"}, "loewdin_charges_e": {"Si49": 0.89, "Si52": -0.18, "O85": -0.58, "H86": 0.37, "mean of all atoms": 0.04}, "gap_eV": {"r²SCAN+rVV10": 1.55, "HSE06-D3(BJ)": 1.99}, "dipole_e_Å": 0.35}, {"state": "the path's end", "is": "a minimum", "energy_eV": -1.04, "lengths_Å": {"Si49–O85": 1.65, "Si52–H86": 1.48, "O85–H86": 2.5, "Si49–Si52": 4.22}, "stiff_vibrations_per_cm": [2170, 2218, 3773, 3815], "bonded_neighbours_Å": {"Si49": "O73 1.64, O85 1.65, Si48 2.35, Si41 2.37", "Si52": "H86 1.48, H78 1.49, Si44 2.35, Si43 2.35", "O85": "H87 0.96, Si49 1.65", "H86": "Si52 1.48"}, "loewdin_charges_e": {"Si49": 1.11, "Si52": 0.3, "O85": -0.75, "H86": -0.06, "mean of all atoms": 0.04}, "gap_eV": {"r²SCAN+rVV10": 1.56, "HSE06-D3(BJ)": 2.01}, "dipole_e_Å": 0.19}]}, "structures": {"about": "Positions in Å of the reacting groups and the atoms that hold them, with the vacuum along +z. The minima and saddles are r²SCAN+rVV10's. The slab is periodic in its plane, so two bonded atoms may be printed a cell apart.", "the path's start": "Si41 4.13 6.72 13.79; Si43 4.02 1.42 13.73; Si44 6.73 4.14 13.73; Si48 1.44 3.99 13.67; Si49 3.18 4.88 14.97; Si52 4.93 3.21 14.94; O73 2.59 5.13 16.49; H78 5.30 2.84 16.34; O85 4.66 6.06 17.96; H86 5.40 5.46 18.06; H87 5.02 6.87 17.56", "the saddle": "Si41 4.15 6.73 13.63; Si43 4.04 1.43 13.75; Si44 6.71 4.08 13.74; Si48 1.45 3.99 13.79; Si49 2.83 5.45 15.08; Si52 5.03 3.10 15.05; O73 1.71 6.38 15.88; H78 5.75 2.38 16.17; O85 3.81 5.48 16.67; H86 4.48 4.76 16.45; H87 4.29 6.35 16.78", "the path's end": "Si41 4.11 6.77 13.77; Si43 4.04 1.39 13.76; Si44 6.77 4.12 13.75; Si48 1.37 4.02 13.72; Si49 2.69 5.42 15.08; Si52 5.70 2.46 15.03; O73 1.79 6.29 16.15; H78 6.76 1.42 15.08; O85 3.52 4.36 16.04; H86 5.41 2.77 16.45; H87 4.06 4.74 16.74"}, "run_times": ["search for the step's paths with the learned potential PET-MAD and D3(BJ) (87 atoms): 1,930 s on 16 vCPUs (AMD EPYC).", "starts for a second search with the learned potential PET-MAD and D3(BJ) (87 atoms): 193 s on 8 vCPUs (Intel Xeon).", "searches for saddles and their ends with a learned potential, and not DFT (87 atoms): 61 s on one shared H100.", "single points on a second search's paths with the learned potential PET-MAD and D3(BJ) (87 atoms): 56 s on 4 vCPUs (AMD EPYC).", "r²SCAN+rVV10 relaxation, with the learned potential PET-MAD choosing the steps, 9 runs (84 to 87 atoms): 34 to 76 s each on 16 vCPUs (AMD EPYC, Intel Xeon 6975P-C).", "r²SCAN+rVV10 single point, with a search for lower electronic states, 12 runs (84 to 87 atoms): 79 to 215 s each on 16 vCPUs (AMD EPYC, Intel Xeon).", "r²SCAN+rVV10 relaxation of a molecule in the DFT code, with the learned potential PET-MAD choosing the steps (3 atoms): 9 s on 8 vCPUs (AMD EPYC).", "r²SCAN+rVV10 single point of a molecule in the DFT code, with a search for lower electronic states (3 atoms): 13 s on 8 vCPUs (AMD EPYC).", "r²SCAN+rVV10 search for saddles and their ends in the DFT code, with the learned potential PET-MAD choosing the steps (87 atoms): 676 s on 16 vCPUs (AMD EPYC).", "search for the lowest product with the learned potential PET-MAD and D3(BJ) (87 atoms): 402 s on 16 vCPUs (Intel Xeon).", "first guesses at the step's saddles with the learned potential PET-MAD and D3(BJ) (87 atoms): 331 s on 16 vCPUs (AMD EPYC).", "relaxations with a learned potential, and not DFT (87 atoms): 21 s on one shared H100.", "checks of the proposed structures with the learned potential PET-MAD and D3(BJ) (87 atoms): 15 s on 8 vCPUs (AMD EPYC).", "rev-vdW-DF2 single point of a molecule in the DFT code, with a search for lower electronic states (3 atoms): 9 s on 8 vCPUs (AMD EPYC).", "RPBE single point of a molecule in the DFT code, with a search for lower electronic states (3 atoms): 6 s on 8 vCPUs (AMD EPYC).", "HSE06-D3(BJ) single point of a molecule in the DFT code, with a search for lower electronic states (3 atoms): 11 s on 8 vCPUs (AMD EPYC).", "ωB97M-V single point of a molecule in the DFT code, with a search for lower electronic states (3 atoms): 30 s on 8 vCPUs (AMD EPYC).", "rev-vdW-DF2 single point, with a search for lower electronic states (84 atoms): 54 s on 16 vCPUs (AMD EPYC).", "RPBE single point, with a search for lower electronic states (84 atoms): 24 s on 16 vCPUs (AMD EPYC).", "HSE06-D3(BJ) single point, with a search for lower electronic states (84 atoms): 12 s on one H200.", "ωB97M-V single point, with a search for lower electronic states (84 atoms): 30 s on one H200.", "rev-vdW-DF2 single points on 3 structures in the DFT code, with a search for lower electronic states (87 atoms): 149 s on 16 vCPUs (AMD EPYC).", "RPBE single points on 3 structures in the DFT code, with a search for lower electronic states (87 atoms): 124 s on 16 vCPUs (AMD EPYC).", "HSE06-D3(BJ) single points on 3 structures in the DFT code, with a search for lower electronic states (87 atoms): 36 s on one H200.", "ωB97M-V single points on 3 structures in the DFT code, with a search for lower electronic states (87 atoms): 90 s on one H200.", "r²SCAN+rVV10 force constants by finite differences in the DFT code, 4 runs (84 to 87 atoms): 388 to 512 s each on 16 vCPUs (AMD EPYC).", "r²SCAN+rVV10 force constants by finite differences in the DFT code (3 atoms): 32 s on 8 vCPUs (AMD EPYC).", "single points of a molecule or a capped cluster in HSE06-D3(BJ), ωB97M-V, r²SCAN+rVV10, in a triple-zeta basis, in the DFT code, 5 runs (3 to 27 atoms): 2 to 64 s each on 8 vCPUs (AMD EPYC).", "CCSD(T) of a molecule or a capped cluster in a triple-zeta basis, with MP2 in a quadruple-zeta one, in the DFT code, 4 runs (24 to 27 atoms): 110 to 516 s each on 32 vCPUs (AMD EPYC, Intel Xeon).", "CCSD(T) of a molecule or a capped cluster in a triple-zeta basis, with MP2 in a quadruple-zeta one, in the DFT code (3 atoms): 3 s on 8 vCPUs (AMD EPYC)."]}